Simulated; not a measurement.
{"formula": "La4IrSe2S", "space_group": "P2/m", "property": "surface energy and work function", "of": {"face": "(1 0 -1)", "terminations": ["La2IrSe, with La2SeS at 3.07 Å beneath it as cut", "La2SeS, with La2IrSe at 3.07 Å beneath it as cut"]}, "method": {"name": "r²SCAN+rVV10 on a slab", "program": "dft", "known_error": "In our r²SCAN tests, work functions were 0.2 eV too low on average and up to 0.7 (37 faces of 16 crystals), and five elements' mean surface energies within 21% of measurement; compounds' are untested."}, "notes": ["The surface stress is rough: in our test on one face of a metal, it went from 0.8 to 1.9 N/m with the mesh and the thickness.", "The cut breaks 5.6 La–Se (3.09 to 3.11 Å), 2.8 La–Ir (3.05 Å) and 2.8 La–S (3.05 Å) bonds per nm², for the two new faces together.", "The slab's two sides differ, so its energy and stress are their means, and any pair of numbers is in the order of the terminations.", "The slab is bare and stoichiometric. A learned potential (PET-OMat) chose its cut and starting positions, from which r²SCAN+rVV10 relaxed it, with its middle held. A reconstruction may have been missed, and no other thickness was tried.", "The values leave out spin–orbit coupling."], "structure": {"cell": {"a": 7.447, "b": 4.172, "c": 7.538, "beta": 110.12}, "sites": [["La", "2m", 0.2558, 0, 0.7592], ["La", "2n", 0.2266, 0.5, 0.2216], ["Ir", "1a", 0, 0, 0], ["Se", "1f", 0, 0.5, 0.5], ["Se", "1g", 0.5, 0, 0.5], ["S", "1e", 0.5, 0.5, 0]], "relaxed_in": "r²SCAN+rVV10", "starting_structure": "a calculated one from the Alexandria database", "slab": {"atoms": 24, "thickness_A": 18.4, "surface_cell": {"a": 4.17, "b": 8.58, "gamma": 90.0}}}, "values": {"mean_surface_energy_J_per_m2": 0.78, "work_function_eV": [3.14, 2.32], "mean_tensile_surface_stress_averaged_over_directions_N_per_m": 1.0, "outer_atoms_move_out_from_slab_middle_A": [{"La": -0.05, "Ir": -0.11, "Se": -0.02}, {"La": {"least": -0.21, "greatest": -0.09}, "S": 0.07, "Se": 0.16}]}, "ground_state": {"method": "r²SCAN+rVV10", "program": "dft", "energy_above_hull_meV_per_atom": 16, "magnetic_order": "none"}, "run_times": {"this_property": ["The learned potential PET-OMat, first guess at the structure, which DFT may not use (8 atoms): 9 s on 4 vCPUs (AMD EPYC).", "The learned potential PET-OMat, screening and relaxations of candidate slabs, 4 runs (at most 112 atoms): from 22 s (1 face) to 1.8 min (14 faces) on 16 vCPUs, summing to 3.2 min.", "r²SCAN+rVV10 relaxation in a fixed cell, 6 runs (cell with vacuum): from 92 s (16 atoms, 45 k-points, 6 steps) to 3.1 min (32 atoms, 25 k-points, 6 steps) on 16 vCPUs (Intel Xeon), summing to 14 min.", "r²SCAN+rVV10 single point, 11 runs: from 24 s (8 atoms, 1,040 k-points) to 1.9 min (16 atoms, 560 k-points) on 16 vCPUs, summing to 12 min.", "Together these used 7.6 vCPU-hours.", "These runs were for 6 cuts of its faces together."]}}